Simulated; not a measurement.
{"formula": "Li2Ni(CO3)2", "space_group": "P2_1/c", "property": "band gap", "method": {"name": "HSE06, without phonons or spin–orbit coupling", "program": "dft", "known_error": "In our tests on 44 magnetic insulators of 3d metals, HSE06 missed the measured gap, mostly an edge of absorption, by 0.7 eV on average, and was usually too wide."}, "notes": ["The least direct gap is taken within one spin.", "HSE06's band edges were sought on its k-mesh, at points where the ground state's bands lie at or near their edges, and where its own levels pointed to a narrower gap. So a place that symmetry doesn't fix is usually taken from those bands, and is only rough.", "Excitations within a partly filled d shell can absorb light far below this gap.", "Coordinates of k are in the reciprocal axes of the conventional cell.", "The remaining notes are on the crystal's structure and ground state.", "r²SCAN+U can choose the wrong magnetic order, or give one to a crystal that really has none."], "caution": "The crystal's structure or ground state is in some doubt; see the notes after the results.", "values": {"band_gap_eV": 5.27, "gap_type": "between opposite spins", "valence_top_at": "zone-boundary point k = (0.5, 0, 0)", "conduction_bottom_at": "near k = (0.5, 0.25, 0)", "least_direct_gap_eV": 5.97, "least_direct_gap_at": "near k = (0.5, 0.4, 0)", "sizes_of_the_largest_moments_within_atomic_spheres_μB": {"Ni": 1.71}}, "structure": {"cell": {"a": 5.044, "b": 7.728, "c": 6.125, "beta": 112.79}, "sites": [["Li", "4e", 0.3563, 0.0524, 0.662], ["Ni", "2a", 0, 0, 0], ["C", "4e", 0.1531, 0.7377, 0.8674], ["O", "4e", 0.088, 0.2452, 0.6073], ["O", "4e", 0.256, 0.5911, 0.8363], ["O", "4e", 0.2904, 0.6199, 0.3835]], "relaxed_in": "r²SCAN+U (U = 2.4 eV on Ni)", "starting_structure": "a calculated one from the Materials Project"}, "ground_state": {"method": "r²SCAN+U", "program": "dft", "energy_above_hull_meV_per_atom": 55, "band_gap_eV": 3.9, "magnetic_order": "ferromagnetic", "kind_of_order_is_decided_in_this_method": false}, "notes_on_the_results": {"notes": ["The valence top is in the majority spin, and the conduction bottom in the other.", "At their nearest, the two edges' k-points lie 0.20 Å⁻¹ apart.", "The remaining notes are on the crystal's structure and ground state.", "The crystal's relaxation began in space group P1 with 22 atoms in the primitive cell, and ended within 0.03 Å of the higher symmetry of space group P2_1/c.", "The magnetic order is undecided, since the lowest states are too close to rank with confidence."]}, "run_times": {"this_property": ["HSE06 single point with band energies (22 atoms, 24 k-points, bands at 7 k-points, spin-polarised): 71 s on 16 vCPUs (Intel Xeon)."]}}